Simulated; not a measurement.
{"defect": "a vacancy of Si", "place": "4.7 Å into the Si₀.₇₅Ge₀.₂₅ from interface 1, strained Si₀.₇₅Ge₀.₂₅(110) under SiO₂", "stack": "SiO₂ on strained Si₀.₇₅Ge₀.₂₅(110)", "series": ["the Si vacancy in a stack of SiO₂ on strained Si₀.₇₅Ge₀.₂₅(110), by its depth at interface 1, strained Si₀.₇₅Ge₀.₂₅(110) under SiO₂"], "model": "The clean cell has 231 atoms and is 10.9 × 11.5 Å in the plane. It repeats 19 Å of Si₀.₇₅Ge₀.₂₅ and 12 Å of amorphous SiO₂, with no vacuum. In the plane the Si₀.₇₅Ge₀.₂₅ has r²SCAN's lattice constant of Si (a = 5.444 Å). The alloy has its share of Ge in each plane, at random, but its atoms that bond to the film's anions are all Si, and so are those that bear H. Its band edges are those of a 16-atom cell, which in r²SCAN lay within 0.06 eV (about 10% of the gap) of the mean of six random 64-atom ones. The film is one small, fully bonded network of about 2.3 g/cm³, which stands in for the glass. The channel's atoms with one, two and three bonds to O number 10, 1 and 0 at interface 1, and 10, 0 and 0 at interface 2. The cell has the bonds of a model of SiO₂ on Si(110). That is one of 48 networks that were annealed by switching bonds under a model of springs, with six H atoms on chosen sorts of site. The learned potential PET-MAD relaxed the lowest, and r²SCAN chose among eight for a low energy, a clean gap, a small field in the channel and a usual density. The cell was aged until 47 anneals and pushes with PET-MAD proposed nothing that r²SCAN put 0.01 eV lower. r²SCAN then relaxed its atoms and its period. A real interface has many local structures, and this is only one.", "method": "Plane-wave PAW DFT in our DFT code, with waves that fade out about a cutoff of 510 eV and end at 561, the one k-point (¼, ¼, ¼) and 0.01 eV of Gaussian smearing. The meta-GGA r²SCAN and the screened hybrid HSE06 each relaxed all the atoms, at a fixed lattice. The learned potential PET-MAD, which knows no charge, relaxed 64 starts near this site and proposed 20 forms. Rough neutral single points, and then the relaxed states' orbitals, suggested which charges could be stable with the Fermi level between about -0.2 and 1.1 eV on HSE06's scale below. No charge past ±4 was tried, nor past ±2 in a cell that differs from the clean one only by an O atom or an added H. r²SCAN relaxed the likeliest forms, and some that were built by rule, with the charge +2, +1, 0, −1, −2, −3 or −4. In each charge that it held, it also relaxed any new form among the lowest two that another learned potential found from those forms and 32 or more distortions. That search had two rounds, whose starts and forms are counted together, repeats included. The second had more and other distortions, and handed up to twice as many forms to r²SCAN. HSE06 relaxed the lowest of them and further starts, with the charge +1, 0, −1, −2 or −3. Each charge's lowest state was then solved again, in every functional, with a free spin and a search for lower electronic states. A charge counts only if it stays at the defect. Its periodic images are removed by this study's own solution of Komsa and Pasquarello's model, with a Gaussian charge and a fitted dipole between layers of calculated permittivity, lined up at the far atoms. As a check, HSE06 relaxed each state again in a cell of twice the area, without that search. A layer's band edges are calculated apart, in the same functional on a k-mesh, and lined up by the potential at its inner atoms. They are the bulk material's, and lack a thin layer's confinement, though a monolayer's are those of the lone sheet. A crystal's have r²SCAN's shift from spin–orbit coupling, which nothing else has, and a glass's lie in the tails of its bands. No energy has vibrations or temperature.", "known_errors": "Against 10 measured levels of dangling bonds at Si and SiC under SiO₂, HSE06 was 0.58 eV off on average (28% of the gap). That failed our check, as it did no better between like cases than predicting no change. On Si its +1/0 levels were on average 0.31 eV too low (28%), and its 0/−1 levels 0.13 eV too high (12%). On SiC those of a C adatom over a second-layer C, which may not be the measured centre, were 2.01 eV too high (62%). Against 46 measured levels of main-group defects in bulk crystals, placed in the middle of such stacks' channels, HSE06 gave a value for 43, and was 0.13 eV off on average (7% of the gap). That missed our marks, but beat predicting no change between like cases. Against 24 measured levels of transition metals placed likewise, HSE06 was 0.18 eV off on average (13% of the gap). That passed our check. Against 9 measured levels in insulators, which are less surely assigned, HSE06 gave a value for 7, and was 0.54 eV off on average (8% of the insulator's calculated gap), mostly too low. That missed our marks, but beat predicting no change between like cases. Against 36 measured valence offsets at insulators, HSE06 was 0.73 eV off on average (36% of their size), mostly too low. That missed our marks, but beat predicting no change between like cases. HSE06's isotropic hyperfine couplings were a median of 22% from 9 measured ones. That missed our marks, but beat predicting no change between like cases. A 4×4 k-mesh moved r²SCAN's formation energies of seven defects by up to 0.03 eV (about 1%) in a stack on Si that is 12 Å wide, and a Si vacancy's by 0.18 eV (about 5%) in one of 11 Å. The search for forms had one round unless the method says two, and it can miss a lower one, above all in a glass. After one round, a harder search put some charge over 0.1 eV lower in r²SCAN in 18 of 70 random defects, by 0.55 eV on average (19% of those formation energies) and up to 1.3. After two, a third round did so in 8 of 50 others, by 0.47 eV on average (23% of those formation energies) and up to 1.0. A state with fewer than two unpaired electrons had our DFT code's light search for lower electronic states, and its standard one lowered none of 180 such states. In 139 defects, VASP's r²SCAN levels on the same structures differed by 0.02 eV on average (0.8% of the first layer's HSE06 gap).", "conventions": "Edges, levels and orbitals count from each functional's own valence edge of Si₀.₇₅Ge₀.₂₅, where that layer comes nearest to the defect. A formation energy has the Fermi level there, and exchanges atoms with Si. A solid element has its r²SCAN structure, a dense k-mesh, and no spin unless it's Cr, Mn, Fe, Co or Ni. Atoms keep their numbers in the clean stack. The near atoms' places count from the defect's centre, with z across the layers. Each is at its periodic image nearest that, so a bond may cross the cell's edge. An IAO charge is an atom's charge in our DFT code's intrinsic atomic orbitals. A distortion includes any shift of whole layers against each other, which so small a cell can exaggerate.", "the_site_in_the_clean_stack_in_HSE06": {"atoms": [{"atom": "Si96", "bonds_angstrom": ["Si 2.345", "Si 2.360", "Si 2.361", "Ge 2.374"], "bond_angles_degrees": [105.9, 108.4, 109.0, 109.5, 110.1, 113.8], "iao_charge": 0.03}], "distances_between_its_neighbours_angstrom": [3.78, 3.83, 3.84, 3.85, 3.86, 3.95]}, "band_edges_eV": {"HSE06": {"Si₀.₇₅Ge₀.₂₅": {"valence": 0.0, "conduction": 0.9}, "amorphous SiO₂": {"valence": -3.82, "conduction": 3.65}}, "HISS": {"Si₀.₇₅Ge₀.₂₅": {"valence": 0.0, "conduction": 1.16}, "amorphous SiO₂": {"valence": -4.33, "conduction": 4.22}}, "TASK": {"Si₀.₇₅Ge₀.₂₅": {"valence": 0.0, "conduction": 0.82}, "amorphous SiO₂": {"valence": -3.56, "conduction": 4.93}}, "r²SCAN": {"Si₀.₇₅Ge₀.₂₅": {"valence": 0.0, "conduction": 0.55}, "amorphous SiO₂": {"valence": -3.21, "conduction": 3.15}}, "G₀W₀ from HSE06, in the bulk crystal, on HSE06's scale, with no like correction to the defect's levels": {"known_error": "G₀W₀'s edges aren't shown to be better than the hybrids'. It has no vertex terms or vibrations, its gap of Si is 1.41 eV, or 26% over the 1.12 measured at room temperature, and a start from r²SCAN made seven crystals' gaps 6 to 15% narrower.", "Si₀.₇₅Ge₀.₂₅": {"valence": -0.55, "conduction": 0.61}}}, "lowest held charges as the Fermi level rises through the gap of Si₀.₇₅Ge₀.₂₅": {"HSE06": ["0", "−1", "−2"], "HISS": ["0", "−1"], "TASK": ["0", "−1", "−2"], "r²SCAN": ["0", "−1"]}, "charge_transition_levels": [{"charges": "0/−1", "eV": {"HSE06": 0.64, "HISS": 0.85, "TASK": 0.48, "r²SCAN": 0.39}, "against Si₀.₇₅Ge₀.₂₅": {"in the gap": ["HSE06", "HISS", "TASK", "r²SCAN"]}, "in_HSE06": {"both_charges_can_be_the_lowest": true, "from the edges of Si₀.₇₅Ge₀.₂₅, eV": {"over_valence": 0.64, "under_conduction": 0.26}, "from the edges of amorphous SiO₂, eV": {"over_valence": 4.46, "under_conduction": 3.02}, "at the fixed atoms of charge 0": {"vertical_level_eV": 0.85, "relaxation_energy_eV": 0.21}, "at the fixed atoms of charge −1": {"vertical_level_eV": 0.4, "relaxation_energy_eV": 0.23}, "eV in a cell of twice the area": 0.66}}, {"charges": "−1/−2", "eV": {"HSE06": 0.85, "HISS": 1.2, "TASK": 0.74, "r²SCAN": 0.64}, "against Si₀.₇₅Ge₀.₂₅": {"in the gap": ["HSE06", "TASK"], "over the conduction edge": ["HISS", "r²SCAN"]}, "in_HSE06": {"both_charges_can_be_the_lowest": true, "from the edges of Si₀.₇₅Ge₀.₂₅, eV": {"over_valence": 0.85, "under_conduction": 0.05}, "from the edges of amorphous SiO₂, eV": {"over_valence": 4.67, "under_conduction": 2.8}, "at the fixed atoms of charge −1": {"vertical_level_eV": 1.11, "relaxation_energy_eV": 0.26}, "at the fixed atoms of charge −2": {"vertical_level_eV": 0.49, "relaxation_energy_eV": 0.36}, "eV in a cell of twice the area": 0.84}}], "U = E(q+1) + E(q−1) − 2E(q), in eV, by q": {"0": {"r²SCAN": 0.85}, "−1": {"HSE06": 0.21, "HISS": 0.35, "TASK": 0.26, "r²SCAN": 0.25}, "−2": {"r²SCAN": 0.44}}, "charge_states": [{"charge": "0", "formation_energy_eV": {"HSE06": 3.45, "HISS": 4.01, "r²SCAN": 3.38}, "in_HSE06": {"net_spin_moment_mu_B": 0, "atoms": [{"atom": "Si93", "bonds_angstrom": {"Si92": 2.364, "Si104": 2.374, "Si83": 2.545}, "bond_angles_degrees": [98.7, 101.8, 108.4], "iao_charge": 0.01, "iao_charge_in_the_clean_stack": 0.0}, {"atom": "Si76", "bonds_angstrom": {"Si68": 2.35, "Ge81": 2.391, "Ge84": 2.525}, "bond_angles_degrees": [98.1, 100.0, 107.7], "iao_charge": 0.05, "iao_charge_in_the_clean_stack": 0.05}, {"atom": "Si108", "bonds_angstrom": {"Si107": 2.352, "Si116": 2.445, "Ge106": 2.552}, "bond_angles_degrees": [97.7, 103.1, 112.5], "iao_charge": -0.04, "iao_charge_in_the_clean_stack": -0.03}, {"atom": "Ge87", "bonds_angstrom": {"Si88": 2.427, "Ge78": 2.456, "Si103": 2.529}, "bond_angles_degrees": [98.1, 98.1, 105.6], "iao_charge": -0.05, "iao_charge_in_the_clean_stack": -0.07}], "distances_across_the_defect_angstrom": {"Si76–Ge87": 2.8, "Si93–Si108": 2.84, "Si93–Ge87": 3.56, "Si108–Ge87": 3.59, "Si93–Si76": 3.65, "Si76–Si108": 3.73}, "largest_move_of_a_host_atom_angstrom": {"within 5 Å": 0.53, "beyond": 0.25}, "localised_orbitals": [{"eV": 0.81, "spin": "both", "filling": 0.0, "share_on_the_near_atoms": 0.63, "largest_shares": {"Si76": 0.11, "Ge87": 0.09, "Si108": 0.08, "Si93": 0.08}}, {"eV": 0.97, "spin": "both", "filling": 0.0, "share_on_the_near_atoms": 0.63, "largest_shares": {"Si93": 0.12, "Si108": 0.09, "Si76": 0.08, "Ge87": 0.07}}], "included_correction_for_periodic_images_eV": 0.0, "near_atoms_angstrom": {"Si93": [-1.05, 1.7, 0.32], "Ge87": [-0.95, -1.78, -0.39], "Si108": [0.92, 0.33, 1.83], "Si76": [1.02, -0.4, -1.83], "Ge106": [2.43, -1.72, 1.67], "Si103": [-2.43, -1.82, 1.66], "Si83": [-2.51, 1.7, -1.77], "Ge84": [2.53, 1.61, -1.87], "Si107": [2.61, 1.96, 1.89], "Si92": [0.03, 3.78, -0.01], "Si104": [-2.67, 1.96, 2.04], "Si68": [-0.02, -0.18, -3.93], "Ge81": [2.7, -2.09, -2.02], "Ge78": [-2.71, -2.03, -2.09], "Si88": [0.03, -3.99, -0.14], "Si116": [-0.18, 0.04, 3.99], "Si74": [1.35, 3.69, -1.94]}}, "change of HSE06's formation energy in a cell of twice the area, eV": 0.05, "higher_forms_without_the_electronic_search": {"r²SCAN": [{"eV_higher": 0.32, "net_spin_moment_mu_B": 0}]}}, {"charge": "−1", "formation_energy_eV": {"HSE06": 4.09, "HISS": 4.87, "r²SCAN": 3.77}, "in_HSE06": {"net_spin_moment_mu_B": 1, "atoms": [{"atom": "Si93", "bonds_angstrom": {"Si92": 2.371, "Si104": 2.398, "Si83": 2.544}, "bond_angles_degrees": [97.5, 100.4, 107.1], "iao_charge": 0.04, "iao_charge_in_the_clean_stack": 0.0}, {"atom": "Si76", "bonds_angstrom": {"Si68": 2.348, "Ge81": 2.402, "Ge84": 2.451}, "bond_angles_degrees": [99.1, 101.6, 103.5], "iao_charge": -0.06, "iao_charge_in_the_clean_stack": 0.05}, {"atom": "Si108", "bonds_angstrom": {"Si107": 2.364, "Si116": 2.455, "Ge106": 2.554}, "bond_angles_degrees": [97.0, 102.5, 111.9], "iao_charge": -0.01, "iao_charge_in_the_clean_stack": -0.03}, {"atom": "Ge87", "bonds_angstrom": {"Si88": 2.431, "Ge78": 2.465, "Si103": 2.484}, "bond_angles_degrees": [98.0, 98.4, 101.6], "iao_charge": -0.17, "iao_charge_in_the_clean_stack": -0.07}], "distances_across_the_defect_angstrom": {"Si93–Si108": 2.76, "Si76–Ge87": 3.03, "Si93–Ge87": 3.42, "Si108–Ge87": 3.44, "Si93–Si76": 3.49, "Si76–Si108": 3.63}, "largest_move_of_a_host_atom_angstrom": {"within 5 Å": 0.54, "beyond": 0.8}, "hirshfeld_spins": {"Si76": 0.23, "Ge87": 0.17, "Si103": 0.07, "Ge84": 0.07}, "hyperfine_couplings_MHz": [{"atom": "Si76", "isotope": "Si-29", "isotropic": -445.6, "principal_values": [-492.4, -425.1, -419.3]}, {"atom": "Ge87", "isotope": "Ge-73", "isotropic": -226.1, "principal_values": [-238.5, -220.9, -218.7]}, {"atom": "Si103", "isotope": "Si-29", "isotropic": -87.9, "principal_values": [-105.0, -80.3, -78.5]}, {"atom": "Si70", "isotope": "Si-29", "isotropic": -45.8, "principal_values": [-55.7, -41.3, -40.5]}], "localised_orbitals": [{"eV": 0.44, "spin": "up", "filling": 1.0, "share_on_the_near_atoms": 0.66, "largest_shares": {"Si76": 0.19, "Ge87": 0.17, "Si103": 0.07, "Ge84": 0.06}}, {"eV": 1.1, "spin": "down", "filling": 0.0, "share_on_the_near_atoms": 0.63, "largest_shares": {"Si76": 0.13, "Ge87": 0.1, "Si93": 0.07, "Si108": 0.07}}, {"eV": 1.2, "spin": "up", "filling": 0.0, "share_on_the_near_atoms": 0.61, "largest_shares": {"Si93": 0.17, "Si108": 0.14, "Si83": 0.07, "Si73": 0.04}}, {"eV": 1.29, "spin": "down", "filling": 0.0, "share_on_the_near_atoms": 0.61, "largest_shares": {"Si93": 0.12, "Si108": 0.09, "Si76": 0.07, "Ge87": 0.07}}], "included_correction_for_periodic_images_eV": 0.02, "near_atoms_angstrom": {"Si93": [-1.01, 1.63, 0.29], "Si108": [0.88, 0.29, 1.79], "Ge87": [-1.01, -1.75, -0.24], "Si76": [1.08, -0.21, -1.8], "Ge106": [2.41, -1.75, 1.66], "Si83": [-2.5, 1.68, -1.77], "Si103": [-2.53, -1.92, 1.72], "Ge84": [2.63, 1.69, -1.96], "Si107": [2.58, 1.92, 1.85], "Si92": [0.02, 3.74, -0.02], "Si104": [-2.66, 1.9, 2.01], "Ge81": [2.66, -2.0, -2.02], "Si68": [0.04, -0.14, -3.9], "Ge78": [-2.69, -2.04, -2.01], "Si116": [-0.2, 0.0, 3.97], "Si88": [-0.03, -3.98, -0.12], "Si74": [1.37, 3.72, -1.95]}}, "change of HSE06's formation energy in a cell of twice the area, eV": 0.07, "higher_forms_without_the_electronic_search": {"r²SCAN": [{"eV_higher": 0.2, "net_spin_moment_mu_B": 1}]}}, {"charge": "−2", "formation_energy_eV": {"HSE06": 4.94, "HISS": 6.07, "r²SCAN": 4.41}, "in_HSE06": {"net_spin_moment_mu_B": 0, "atoms": [{"atom": "Si93", "bonds_angstrom": {"Si92": 2.39, "Si104": 2.548, "Si83": 2.553}, "bond_angles_degrees": [92.5, 95.3, 97.2], "iao_charge": 0.07, "iao_charge_in_the_clean_stack": 0.0}, {"atom": "Si76", "bonds_angstrom": {"Si68": 2.362, "Ge84": 2.427, "Ge81": 2.493}, "bond_angles_degrees": [95.3, 97.4, 102.7], "iao_charge": -0.04, "iao_charge_in_the_clean_stack": 0.05}, {"atom": "Si108", "bonds_angstrom": {"Si107": 2.374, "Si116": 2.428, "Ge106": 2.517}, "bond_angles_degrees": [97.3, 102.9, 111.4], "iao_charge": -0.07, "iao_charge_in_the_clean_stack": -0.03}, {"atom": "Ge87", "bonds_angstrom": {"Si88": 2.427, "Si103": 2.441, "Ge78": 2.489}, "bond_angles_degrees": [97.0, 98.0, 99.7], "iao_charge": -0.26, "iao_charge_in_the_clean_stack": -0.07}], "distances_across_the_defect_angstrom": {"Si93–Si108": 2.74, "Si93–Si76": 2.81, "Si76–Ge87": 3.15, "Si93–Ge87": 3.2, "Si108–Ge87": 3.33, "Si76–Si108": 3.52}, "largest_move_of_a_host_atom_angstrom": {"within 5 Å": 0.77, "beyond": 0.8}, "localised_orbitals": [{"eV": 0.29, "spin": "both", "filling": 1.0, "share_on_the_near_atoms": 0.59, "largest_shares": {"Si108": 0.12, "Si76": 0.07, "Ge87": 0.07, "Si104": 0.05}}, {"eV": 0.53, "spin": "both", "filling": 1.0, "share_on_the_near_atoms": 0.66, "largest_shares": {"Ge87": 0.19, "Si76": 0.09, "Si103": 0.06, "Ge84": 0.06}}, {"eV": 1.5, "spin": "both", "filling": 0.0, "share_on_the_near_atoms": 0.54, "largest_shares": {"Si93": 0.12, "Si108": 0.08, "Si76": 0.06, "Si83": 0.06}}], "included_correction_for_periodic_images_eV": 0.12, "near_atoms_angstrom": {"Si93": [-0.77, 1.44, 0.03], "Si76": [0.96, 0.1, -1.72], "Si108": [0.91, 0.18, 1.8], "Ge87": [-1.01, -1.75, -0.11], "Ge106": [2.45, -1.8, 1.71], "Si83": [-2.5, 1.72, -1.82], "Si104": [-2.51, 1.8, 1.86], "Ge81": [2.53, -1.83, -1.92], "Si107": [2.58, 1.86, 1.84], "Si92": [0.03, 3.69, -0.06], "Si103": [-2.57, -2.01, 1.75], "Ge84": [2.67, 1.8, -2.0], "Ge78": [-2.68, -2.02, -1.94], "Si68": [0.02, -0.05, -3.88], "Si116": [-0.16, -0.06, 3.96], "Si88": [-0.08, -3.99, -0.09], "Si74": [1.4, 3.82, -1.97]}}, "change of HSE06's formation energy in a cell of twice the area, eV": 0.06}], "HSE06's levels beyond that range, without the electronic search, eV": {"+1/0": -0.45, "−2/−3": 1.38}, "charges_tried_and_not_held": {"r²SCAN": {"+2": "a hole lay in the stack's own filled states, wholly or in part", "−4": "an electron lay in the stack's own empty states, wholly or in part"}}, "agreement_of_the_functionals": {"formation_energies_of_one_sign": "3 of 3"}, "run_times": ["r²SCAN relaxation in our DFT code, 47 runs (230 to 231 atoms): 51 to 2,222 s each on 16 vCPUs (AMD EPYC, Intel Xeon).", "search of the defect's forms with the learned potential PET-MAD, 2 runs (230 atoms): 300 to 461 s each on 16 vCPUs (AMD EPYC, Intel Xeon).", "r²SCAN single point with a search for lower states in our DFT code, 11 runs (230 to 231 atoms): 154 to 3,189 s each on 16 vCPUs (AMD EPYC, AMD EPYC 9755, Intel Xeon, Intel Xeon 6975P-C).", "r²SCAN rough single points on the proposed forms in our DFT code, 6 runs (230 atoms): 40 to 389 s each on 16 vCPUs (AMD EPYC, Intel Xeon).", "relaxations with a learned potential, and not DFT, 12 runs (230 atoms): 5 to 11 s each on one shared H100.", "HSE06 relaxation in our DFT code, 6 runs (230 to 231 atoms): 279 to 1,669 s each on 16 vCPUs (AMD EPYC, Intel Xeon).", "HSE06 single point with a search for lower states in our DFT code (231 atoms): 31 s on one H200.", "HSE06 single point with a search for lower states in our DFT code, 3 runs (230 atoms): 523 to 610 s each on 32 vCPUs (AMD EPYC).", "HISS single point with a search for lower states in our DFT code, 3 runs (230 atoms): 48 s each on one H100.", "HISS single point with a search for lower states in our DFT code (231 atoms): 48 s on one H200.", "TASK single point with a search for lower states in our DFT code, 3 runs (230 atoms): 12 to 14 s each on one H100.", "TASK single point with a search for lower states in our DFT code (231 atoms): 124 s on 16 vCPUs (AMD EPYC).", "HSE06 single point with a search for lower states in our DFT code, 4 runs (230 atoms): 33 to 41 s each on one H100.", "r²SCAN relaxation in our DFT code (231 atoms): 11 s on one H100.", "HSE06 relaxation in our DFT code (462 atoms): 39 s on one H200.", "HSE06 relaxation in our DFT code, 3 runs (461 atoms): 39 to 68 s each on one H100."]}